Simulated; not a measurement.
{"property": "core-level binding energies and their shifts (XPS)", "surface": "bare Ir(111)", "species": "WCl6 (tungsten hexachloride), after a reaction on the surface. It is split into Cl5W (bonded to the surface's Ir) and Cl (bonded to the surface's Ir). Within the adsorbate 1 W–Cl bond opened.", "structure_from": "r²SCAN+rVV10 in our DFT code relaxed it, after a search with a learned potential. That search was for the whole adsorbate and met this product on the way, so other products may lie lower, and the barrier to it wasn't calculated. In that functional it lies at -4.22 eV from the clean slab and the free adsorbate.", "series": ["Core levels of the products of the adsorption of compounds of W on bare Ir(111), changing the ligands", "Core levels of the products of the adsorption of WCl6 on the close-packed faces of bare metals, changing the metal"], "slab": "The slab was cut from the bulk crystal, with 4 atomic layers. The lowest 2 are held at the bulk's places. Here its cell has 64 Ir, W and 6 Cl in all, on 1.02 nm², which makes 0.98 of the added species per nm².", "definition": "A binding energy is the energy that takes one electron out of that atom's core shell, with the other electrons relaxed and the nuclei held, as in the main line of an X-ray photoelectron spectrum (XPS). It counts from the Fermi level. For a shift from a gas, the clean face's work function is added. A shift is this line less the other, so that a positive one is a higher binding energy. Its initial-state part is the change in the depth of the shell's Kohn–Sham level without a hole, and its final-state part is the rest, which is negative where the hole is better screened. Satellites, multiplets and vibrations are left out.", "method": "Plane-wave PAW DFT in VASP 6.6.1, in r²SCAN, RPBE and PBEsol, all on that one structure, with a cutoff of 450 eV, real-space projectors, Gaussian smearing of 0.15 eV, a shifted 3×3 mesh, and the Coulomb kernel cut off across the vacuum. The PAW files are Ir, W_sv_GW and Cl_GW. Each energy is the difference of two self-consistent total energies, with and without the hole (ΔSCF). The hole is spherical and has no spin, and the rest of the core is frozen. The runs have no spin. The electron goes to the Fermi level. Our own classical correction, for a charge and its mirror image with the calculated dipole, takes out the repulsion of the hole's periodic images. Charges are Bader's, from critic2, and count the hole's own. They're only a rough guide to a shift, since a hole makes its atom's basin swell, and the border between two atoms of one element moves easily. So a species' gain of Bader electrons overstates what the hole draws from the slab, most of all where its atom is bonded to the surface. A bond here is a distance within about 0.4 Å of the sum of two covalent radii.", "scale": "The calculation gives only differences, so each functional is made to match one measured line of each element, which no shift depends on: W 4f7/2 at 31.4 eV from the Fermi level in tungsten (as given by the X-Ray Data Booklet); Cl 2p3/2 at 207.39 eV in HCl gas (as given by Beach, 1985); Ir 4f7/2 at 60.8 eV from the Fermi level in iridium (as given by the X-Ray Data Booklet).", "known_errors": "Our lab check was on faces of metals, clean and with atoms or small molecules. r²SCAN missed 19 measured shifts of the substrate's own top atoms by 0.07 eV on average, or 20% of their mean size (RPBE by 0.06 eV and PBEsol by 0.06 eV), and by 0.1 at most, and had the right sign in 15 of the 15 of 0.2 eV or more. It missed 34 binding energies by 0.20 eV on average, or 0.05% (RPBE by 0.26 eV and PBEsol by 0.27 eV), and by 0.7 at most. In a change of those from one species or surface to another it missed by 0.29 eV, or 23% of the changes' mean size. That met our own marks. It had no case like this one, with such a species on this sort of substrate, so these values' errors may be larger. A transition metal's own line in a compound is less sure: r²SCAN missed 6 measured shifts of Ti, Cr, Fe and Co between gases by 0.45 eV on average, or 18% (HSE06 by 0.30 eV). The scale of W is set in a metallic crystal, and carries over to other materials less well. On such scales r²SCAN's binding energies of gases were off from measurements by -0.1 to +0.1 eV for Sn, -1.2 to -0.3 eV for Ti, -1.1 to -0.3 eV for Cr, +0.3 to +0.4 eV for Fe and +0.2 to +0.9 eV for Co (at most 0.3%), and no other element was tested. A distance between such a line and another element's has that error too, and shifts between like compounds should be surer. On the molecules by which we chose the PAW files, r²SCAN's shifts differed on average from those of all-electron PySCF, whose whole core relaxes, by 0.07 eV for W (1%; 4 molecules; 0.03 eV in the final-state part alone) and 0.09 eV for Cl (3%; 7 molecules; 0.03 eV in the final-state part alone). No all-electron calculation has tested the frozen core of Ir. In tests on Al, Cu or Ru, a line moved by 0.02 eV on average and 0.07 at most with the holes twice as far apart, at the same coverage (6 holes, in PBEsol); by 0.01 eV on average and 0.02 at most with a finer k-mesh (6 holes, in PBEsol); by 0.04 eV on average and 0.14 at most with a cutoff of 600 eV and exact projectors (6 holes, in r²SCAN). At the top of a tall species the holes' distance moved one by 0.11 eV. No thicker slab of a metal was tested. No shift of a surface species from a free molecule was checked against measurements, and such a one also has the error of the face's vacuum level. The lines are for this coverage, and include the field of the species in the other cells. In three PBEsol tests outside metals, a quarter of the coverage moved a line by 0.14 to 0.37 eV, or 14 to 27% of the species' change to the vacuum level. A line also depends on its structure: bonds 0.02 Å shorter moved one molecule's Hf 4f by 0.22 eV.", "substrate": {"about": "Its own lines are of a hole in a supercell of 64 atoms of the bulk crystal, at the slab's calculated lattice. The scales' crystals have lattices of their own, so even a pure metal's line can differ a little from the one that sets its scale.", "binding_energy_eV": {"Ir 4f7/2": {"r²SCAN": 60.81, "RPBE": 60.81, "PBEsol": 60.81}}, "clean_face's_work_function_eV": {"r²SCAN": 5.56, "RPBE": 5.35, "PBEsol": 5.64}, "work_function_with_the_species_in_r²SCAN_eV": 5.6}, "lines": [{"line": "W 4f7/2", "atom": "W1", "which_is": "W in Cl5W, bonded to 5 Cl, and to 3 Ir of the surface", "atoms_like_it_with_itself": 1, "bond_lengths_ang": {"Cl": [2.33, 2.41, 2.41, 2.54, 2.54], "surface Ir": [2.47, 2.73, 2.74]}, "height_over_the_clean_face's_outermost_heavy_atom_ang": 2.2, "binding_energy_eV": {"r²SCAN": 32.45, "RPBE": 32.4, "PBEsol": 32.39}, "shifts": [{"from": "free WCl6's W bonded to 6 Cl", "eV": {"r²SCAN": -5.16, "RPBE": -4.9, "PBEsol": -4.59}, "initial-state_part_in_r²SCAN_eV": -1.98, "final-state_part_in_r²SCAN_eV": -3.18}], "in_r²SCAN": {"bader_charge_without_and_with_the_hole_e": [1.83, 1.35], "species'_gain_of_bader_electrons_with_the_hole": 1.26, "correction_for_the_hole's_images_already_included_eV": 0.0}}, {"line": "Cl 2p3/2", "atom": "Cl2", "which_is": "Cl, bonded to 3 Ir of the surface", "atoms_like_it_with_itself": 1, "bond_lengths_ang": {"surface Ir": [2.47, 2.5, 2.52]}, "height_over_the_clean_face's_outermost_heavy_atom_ang": 1.9, "binding_energy_eV": {"r²SCAN": 198.64, "RPBE": 198.73, "PBEsol": 198.79}, "shifts": [{"from": "free WCl6's Cl bonded to W", "eV": {"r²SCAN": -1.49, "RPBE": -1.5, "PBEsol": -1.25}, "initial-state_part_in_r²SCAN_eV": 1.18, "final-state_part_in_r²SCAN_eV": -2.67}], "in_r²SCAN": {"bader_charge_without_and_with_the_hole_e": [-0.35, 0.02], "species'_gain_of_bader_electrons_with_the_hole": 0.71, "correction_for_the_hole's_images_already_included_eV": 0.0}}, {"line": "Cl 2p3/2", "atom": "Cl3", "which_is": "Cl in Cl5W, bonded to W, and to Ir of the surface", "atoms_like_it_with_itself": 4, "bond_lengths_ang": {"W": [2.54], "surface Ir": [2.39]}, "height_over_the_clean_face's_outermost_heavy_atom_ang": 2.4, "binding_energy_eV": {"r²SCAN": 198.22, "RPBE": 198.32, "PBEsol": 198.38}, "shifts": [{"from": "free WCl6's Cl bonded to W", "eV": {"r²SCAN": -1.91, "RPBE": -1.91, "PBEsol": -1.66}, "initial-state_part_in_r²SCAN_eV": 0.42, "final-state_part_in_r²SCAN_eV": -2.33}], "in_r²SCAN": {"bader_charge_without_and_with_the_hole_e": [-0.42, 0.01], "species'_gain_of_bader_electrons_with_the_hole": 0.76, "range_of_the_like_atoms'_initial-state_shifts_from_this_one_eV": [-0.01, 0.29], "correction_for_the_hole's_images_already_included_eV": 0.0}}, {"line": "Cl 2p3/2", "atom": "Cl4", "which_is": "Cl in Cl5W, bonded to W", "atoms_like_it_with_itself": 1, "bond_lengths_ang": {"W": [2.33]}, "height_over_the_clean_face's_outermost_heavy_atom_ang": 4.5, "doubt": "The hole draws much of an electron from the slab, although it lies over 4 Å above the surface. That state may be weak in a spectrum, whose main line would then lie higher.", "binding_energy_eV": {"r²SCAN": 197.66, "RPBE": 197.78, "PBEsol": 197.83}, "shifts": [{"from": "free WCl6's Cl bonded to W", "eV": {"r²SCAN": -2.47, "RPBE": -2.45, "PBEsol": -2.22}, "initial-state_part_in_r²SCAN_eV": -0.64, "final-state_part_in_r²SCAN_eV": -1.83}], "in_r²SCAN": {"bader_charge_without_and_with_the_hole_e": [-0.5, 0.03], "species'_gain_of_bader_electrons_with_the_hole": 0.95, "correction_for_the_hole's_images_already_included_eV": -0.08}}, {"line": "Ir 4f7/2", "atom": "Ir5", "which_is": "surface Ir bonded to 9 Ir, and to Cl and W of the species", "atoms_like_it_with_itself": 2, "bond_lengths_ang": {"Ir": "2.67 to 2.81", "species Cl": [2.42], "species W": [2.73]}, "height_over_the_clean_face's_outermost_heavy_atom_ang": 0.2, "binding_energy_eV": {"r²SCAN": 60.61, "RPBE": 60.61, "PBEsol": 60.61}, "shifts": [{"from": "the substrate's own line", "eV": {"r²SCAN": -0.2, "RPBE": -0.2, "PBEsol": -0.19}, "initial-state_part_in_r²SCAN_eV": -0.25, "final-state_part_in_r²SCAN_eV": 0.05}], "in_r²SCAN": {"bader_charge_without_and_with_the_hole_e": [-0.01, -0.16], "correction_for_the_hole's_images_already_included_eV": 0.0}}, {"line": "Ir 4f7/2", "atom": "Ir6", "which_is": "surface Ir bonded to 9 Ir, and to W of the species", "atoms_like_it_with_itself": 1, "bond_lengths_ang": {"Ir": "2.69 to 2.78", "species W": [2.47]}, "height_over_the_clean_face's_outermost_heavy_atom_ang": 0.0, "binding_energy_eV": {"r²SCAN": 60.57, "RPBE": 60.56, "PBEsol": 60.55}, "shifts": [{"from": "the substrate's own line", "eV": {"r²SCAN": -0.24, "RPBE": -0.25, "PBEsol": -0.26}, "initial-state_part_in_r²SCAN_eV": -0.39, "final-state_part_in_r²SCAN_eV": 0.15}], "in_r²SCAN": {"bader_charge_without_and_with_the_hole_e": [-0.18, -0.33], "correction_for_the_hole's_images_already_included_eV": 0.0}}, {"line": "Ir 4f7/2", "atom": "Ir7", "which_is": "surface Ir bonded to 9 Ir, and to Cl of the species", "atoms_like_it_with_itself": 5, "bond_lengths_ang": {"Ir": "2.64 to 2.76", "species Cl": [2.47]}, "height_over_the_clean_face's_outermost_heavy_atom_ang": 0.0, "binding_energy_eV": {"r²SCAN": 60.51, "RPBE": 60.51, "PBEsol": 60.53}, "shifts": [{"from": "the substrate's own line", "eV": {"r²SCAN": -0.3, "RPBE": -0.3, "PBEsol": -0.28}, "initial-state_part_in_r²SCAN_eV": -0.32, "final-state_part_in_r²SCAN_eV": 0.02}], "in_r²SCAN": {"bader_charge_without_and_with_the_hole_e": [0.05, -0.1], "range_of_the_like_atoms'_initial-state_shifts_from_this_one_eV": [-0.05, 0.09], "correction_for_the_hole's_images_already_included_eV": 0.0}}], "agreement_of_the_functionals": {"shifts_whose_sign_they_agree_on": 7, "shifts_whose_sign_they_disagree_on": 0, "their_mean_span": "0.19 eV, or 12% of the shifts' mean size"}, "clean_face's_top_atoms'_binding_energies_in_r²SCAN_eV": ["Ir bonded to 9 Ir, 0.0 Å deep: 60.34", "Ir bonded to 12 Ir, 2.2 Å deep: 60.96"], "structure": {"about": "In Å, with z along the outward normal. The atoms with lines are numbered, and the rest of the species and the slab's nearest atoms follow.", "cell_ang": [[10.844, 0.0, 0.0], [-5.422, 9.391, 0.0], [0.0, 0.0, 22.0]], "atoms": ["W1 0.00 0.00 0.00", "Cl2 -0.01 -4.34 -0.28", "Cl3 2.18 -1.28 0.19", "Cl4 0.00 -0.52 2.27", "Ir5 1.38 1.21 -2.03", "Ir6 0.01 -1.18 -2.17", "Ir7 0.00 -5.91 -2.18", "Cl -2.18 -1.27 0.19", "Cl 1.61 1.77 0.32", "Cl -1.61 1.77 0.32", "Ir 2.75 -1.19 -2.13", "Ir -2.74 -1.19 -2.14", "Ir -1.38 1.22 -2.03", "Ir -1.37 -3.52 -2.21", "Ir 1.37 -3.52 -2.22", "Ir 0.01 -7.42 -4.36", "Ir -1.34 -8.21 -2.22", "Ir 1.34 -8.21 -2.22", "Ir 2.69 3.53 -2.24", "Ir -1.34 -0.36 -4.34", "Ir 1.35 -0.36 -4.34", "Ir 0.00 -2.73 -4.40", "Ir 1.36 -5.08 -4.39", "Ir -1.35 -5.08 -4.39", "Ir 2.73 -5.86 -2.24", "Ir 0.00 3.59 -2.23", "Ir 0.01 1.95 -4.34", "Ir 2.72 1.95 -4.38"]}, "run_times": ["the ground state of a slab in VASP, in PBEsol and then RPBE and then r²SCAN (71 atoms): 2,572 s on 16 vCPUs (Intel Xeon).", "a core hole of a slab in VASP, in PBEsol and then RPBE and then r²SCAN, 7 runs (71 atoms): 1,716 to 4,148 s each on 16 vCPUs (AMD EPYC, Intel Xeon)."]}